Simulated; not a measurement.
{"formula": "FePd8Pt2", "space_group": "C2/m", "property": "orbital make-up of the electronic states", "method": {"name": "r²SCAN, with Löwdin's projections of the states", "program": "our DFT code", "known_error": "In our tests on 61 crystals, our DFT code and VASP agreed within 0.05 eV on a centre and 1 point on a share nine times in ten, but another choice of orbitals often changes a share by 10 to 60% of itself, and typically moves a centre by 0.1 eV, or by 0.3 for an early metal's d and 0.7 for a metal's p."}, "notes": ["Our DFT code projects the states on free atoms' orbitals, made orthogonal by Löwdin's method, and our own script averages over energy, so counts and shares are approximate.", "A shell's centre is the mean energy of the middle 80% of its filled states, over all its element's atoms, and its marks are the means around their 10% and 90% points. Its count includes its share of the bonds, so a formally empty shell has one too.", "Energies are from the Fermi level, and states are counted down to −12 eV. A shell may have gaps between its marks, so its centre is a mean and needn't be a level. Weight in a distant band can pull a mark far out, and the centre too.", "Densities of states are of both spins, and are converged to about 5%, except beside narrow peaks and in dips. Those at the Fermi level are averaged over about 0.1 eV, so beside a steep edge they take in its tail.", "The rest of the states lies in shells that aren't named, such as most elements' outer s, or in no orbital, as between the atoms. Most metals' empty p shells aren't projected on, so their neighbours' counts and shares take in part of that weight.", "These states are calculated without spin–orbit coupling, which would split Pt 5d.", "The remaining notes are on the crystal's structure and ground state.", "r²SCAN puts the magnetic metals Cr, Fe and Co too low in energy beside many of their compounds, so one that has been made can seem unstable, most of all where that element is among its competing phases.", "r²SCAN can give a metal moments that are too large, or that the real one lacks, and can choose the wrong order."], "structure": {"cell": {"a": 14.072, "b": 3.894, "c": 6.142, "beta": 104.85}, "sites": [["Fe", "2a", 0, 0, 0], ["Pd", "4i", 0.0891, 0, 0.4436], ["Pd", "4i", 0.1799, 0, 0.9083], ["Pd", "4i", 0.367, 0, 0.8252], ["Pd", "4i", 0.4557, 0, 0.2683], ["Pt", "4i", 0.2749, 0, 0.3675]], "relaxed_in": "r²SCAN", "starting_structure": "a calculated one from the Alexandria database"}, "values": {"filled_shells": {"Fe 3d": {"electrons_per_atom": 6.3, "centre_eV": -4.07, "lower_mark_eV": -5.5, "upper_mark_eV": -1.3}, "Pd 4d": {"electrons_per_atom": 9.3, "centre_eV": -2.77, "lower_mark_eV": -5.0, "upper_mark_eV": -0.7}, "Pt 5d": {"electrons_per_atom": 9.0, "centre_eV": -2.99, "lower_mark_eV": -5.3, "upper_mark_eV": -0.5}}, "states_at_the_fermi_level_per_eV_per_atom": 0.98, "mean_states_per_eV_per_atom_in_ranges_from_the_fermi_level": {"−1.5 to 0 eV": 1.51, "−0.3 to 0 eV": 1.18, "0 to 0.3 eV": 0.81, "0 to 1.5 eV": 0.63}, "shares_at_the_fermi_level_percent": {"Pd 4d": 65, "Pt 5d": 23, "Fe 3d": 4, "the rest": 9}, "states_at_the_fermi_level_per_eV_per_atom_of_its_element": {"Fe 3d": 0.39, "Pd 4d": 0.88, "Pt 5d": 1.21}}, "ground_state": {"method": "r²SCAN", "program": "our DFT code", "energy_above_hull_meV_per_atom": 18, "magnetic_order": "ferromagnetic"}, "notes_on_the_results": {"notes": ["Within 1.5 eV of the Fermi level the density of states, per eV and atom and averaged over about 0.1 eV, is highest (1.74) at the lower end of that range. Within 1.5 eV of the Fermi level it is lowest (0.29) at the upper end of that range."]}, "run_times": {"this_property": ["Our DFT code, r²SCAN single point with density of states (11 atoms, 600 k-points, 3,564-point k-mesh for the density of states, spin-polarised): 3.8 min on 16 vCPUs (AMD EPYC)."]}}